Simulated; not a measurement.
{"property": "adsorption energy", "adsorbate": "SiHMe3", "adsorbate_name": "trimethylsilane", "adsorbate_formula": "C3H10Si", "surface": "α-quartz SiO₂(0001) with 9.7 geminal silanols per nm²", "series": ["Adsorption of trimethylsilyl compounds, Me3SiX, on α-quartz SiO₂(0001) with 9.7 geminal silanols per nm², changing the group X", "Adsorption of the methylsilanes on α-quartz SiO₂(0001) with 9.7 geminal silanols per nm², changing the number of methyl groups", "Adsorption of SiHMe3 on hydroxylated SiO₂, changing its form and face"], "definition": "The energy of the slab with one adsorbate, less those of the relaxed clean slab and the free adsorbate, so that a negative one means binding. It has no zero-point, thermal or spin–orbit term.", "method": "Plane-wave PAW DFT, with a dipole correction and Gaussian smearing of 0.01 eV, extrapolated to none. r²SCAN+rVV10 relaxed the slabs at a cutoff of 570 eV with the Γ point. rev-vdW-DF2, RPBE-D3, HSE06-D3 and ωB97M-V are self-consistent single points on those structures, at 510 eV (570 for ωB97M-V). D3 is the dftd3 library's, with zero damping for RPBE and Becke–Johnson damping for HSE06. The free adsorbate is in a box, at Γ, relaxed from a conformer that the learned potential OrbMol chose. The DFT code's cutoffs are the middle of a smooth edge, and its single points have its search for lower electronic states. The slab's runs have no spin, and that with the adsorbate was tested for a magnetic state.", "slab": "The slab was cut from the bulk crystal, with five planes of Si. Its lowest layers are held at the bulk's places, and their cut bonds are capped with OH. Its top was annealed with the learned potential PET-MAD-S 1.6, and r²SCAN+rVV10 then chose among several forms. Its cell has 35 Si, 84 O and 28 H, and one adsorbate on one side, which is 0.70 per nm².", "search": "The learned potential PET-MAD with D3 and another learned potential proposed poses from 240 starts and 48 further moves. DFT took a few steps in 10 trials, and went on to relax 3. The search was for the whole molecule, and didn't look for its reactions, whose products may lie much lower. Starts were put in contact, so a barrier may lie between the gas and a structure here.", "known_errors": "Against 14 measured energies of small molecules on hydroxylated silica, r²SCAN+rVV10 failed our check. It missed them by 0.51 eV on average (95% of their mean), mostly binding too strongly, and changes between like cases by 0.30 eV (326%). The other methods' errors in the energies were 83% in rev-vdW-DF2, 78% in RPBE-D3, 101% in HSE06-D3 and 93% in ωB97M-V. All but one of those cases set a powder against the best site of a small patch of glass, which has deep hollows and strained Si. They leave out additions across a Si–O bond, by a rule made after the first results. On quartz, the one crystal, r²SCAN+rVV10's error was 5%. None of those adsorbates had Si. In 76 adsorptions of molecules on silicon and, less often, its oxide and nitride, mostly weak ones, the mean differences from our values corrected to CCSD(T) were 8% (0.05 eV) for r²SCAN+rVV10, 10% for rev-vdW-DF2, 12% for ωB97M-V, 15% for RPBE-D3 and 17% for HSE06-D3. In 70 random cases, two searches that were at least as thorough as this one differed by over 0.05 eV in five (by up to 1.2 eV, or about 50%), and in a sixth only one of them found a minimum with the molecule whole. So a lower structure is missed in a few per cent or more. In 25 cases, 1.3 to 2 times the area moved the energy by 0.02 eV on average (1%), and 0.19 at most. In 27 cases on nine crystalline faces, a slab half as thick again moved it by 0.01 eV on average (1%) and 0.08 at most, but on rutile TiO₂(110) the thickness moved it by up to 0.3 eV (12%).", "adsorption_energy_eV": {"r²SCAN+rVV10": -0.4, "rev-vdW-DF2": -0.33, "RPBE-D3": -0.35, "HSE06-D3": -0.41, "ωB97M-V": -0.43}, "agreement": "The 5 functionals agree on the sign. They span 0.10 eV, or 25% of r²SCAN+rVV10's value.", "in_r²SCAN+rVV10": {"geometry": {"about": "A bond here is a distance within 0.4 Å of the sum of two covalent radii, or 0.3 Å with H.", "binding": "No atom of it is within bonding distance of the surface, and it has no ordinary hydrogen bond.", "pair_that_comes_nearest_to_a_bond_ang": {"adsorbate H to surface Si": 3.04}, "height_of_its_lowest_Si_over_the_outermost_O_ang": 2.56, "largest_move_in_the_slab_but_for_H_ang": {"O": 0.05}, "shortest_distance_to_its_periodic_images_ang": 8.59}, "parts_of_the_energy_eV": {"straining_the_slab": 0.01, "straining_the_adsorbate": 0.0, "joining_the_two_in_those_shapes": -0.41}, "rVV10's_term_within_the_whole_eV": -0.25, "bader_charges_e": {"net_on_the_adsorbate's_atoms": 0.02}, "dipole_of_the_free_adsorbate_debye": 0.62, "shift_of_the_vacuum_level_on_adsorption_eV": -0.2, "other_relaxed_structures": [{"binding": "No atom of it is within bonding distance of the surface, and it has no ordinary hydrogen bond.", "energy_from_the_same_zero_eV": -0.36}], "structure": {"about": "In Å, from the slab's nearest atom, with z along the outward normal.", "cell_ang": [[12.878, 0.0, 0.0], [-6.439, 11.153, 0.0], [0.0, 0.0, 30.0]], "adsorbate": ["Si -2.23 0.38 2.51", "H -2.21 0.36 1.02", "C -3.30 1.81 3.06", "H -2.91 2.76 2.70", "H -3.35 1.86 4.15", "H -4.32 1.71 2.68", "C -0.47 0.61 3.10", "H -0.04 1.54 2.72", "H 0.17 -0.22 2.76", "H -0.42 0.63 4.19", "C -2.92 -1.25 3.10", "H -2.32 -2.09 2.74", "H -2.95 -1.30 4.19", "H -3.94 -1.40 2.73"], "nearest_atoms_of_the_slab": ["H 0.00 0.00 0.00", "H -2.20 2.76 0.09", "O -2.77 -0.22 -1.46", "H -1.29 -1.98 0.08", "H -4.58 1.55 -0.04", "O -4.93 -0.20 0.08", "O -1.25 2.98 0.09", "O 0.43 0.84 -0.25", "O -0.33 -1.81 0.11", "O -4.18 2.43 -0.24", "Si -4.01 -1.10 -0.94", "O -3.28 -2.36 -0.24", "Si -0.33 2.09 -0.94", "H -3.69 -3.22 -0.04", "H -5.89 -0.39 0.04", "H 2.38 1.19 0.05", "O -1.25 1.73 -2.22", "Si -2.32 0.64 -2.75"]}}, "orbital_levels_from_the_vacuum_eV": {"about": "A thin slab's edges differ from a thick crystal's, and may be those of either face. An empty level within 1.2 eV of the vacuum is left out.", "r²SCAN+rVV10": {"clean_slab_over_the_whole_zone": {"highest_filled": -8.37, "lowest_empty": -1.91}, "free_adsorbate": {"highest_filled": -7.49}, "with_the_adsorbate_on_the_mesh": {"highest_filled": -7.52, "lowest_empty": -1.7, "shares_of_those_on_the_adsorbate": [1.0, 0.02]}}, "HSE06": {"clean_slab_over_the_whole_zone": {"highest_filled": -9.29, "lowest_empty": -1.64}, "free_adsorbate": {"highest_filled": -8.15}, "with_the_adsorbate_on_the_mesh": {"highest_filled": -8.15, "lowest_empty": -1.45, "shares_of_those_on_the_adsorbate": [1.0, 0.03]}}}, "runs_below": "They are those on the slab with its adsorbate, and any that ran out of memory. The references' had like inputs, and are left out with their warnings. The first steps were stopped after six on purpose, which the DFT code can call a failure.", "run_times": ["relaxations with a learned potential, and not DFT (161 atoms): 30 s on one shared H100.", "search for poses with the learned potential PET-MAD-S 1.6.0 and D3 (161 atoms): 2,898 s on 16 vCPUs (AMD EPYC).", "r²SCAN+rVV10 first steps from several poses in the DFT code, 3 runs (161 atoms): 169 to 344 s each on 8 vCPUs (AMD EPYC).", "r²SCAN+rVV10 relaxation, 3 runs (161 atoms): 40 to 232 s each on 8 vCPUs (AMD EPYC).", "r²SCAN+rVV10 single point, 2 runs (161 atoms): 121 to 246 s each on 8 vCPUs (AMD EPYC).", "rev-vdW-DF2 and RPBE single points (161 atoms): 42 s on 8 vCPUs (AMD EPYC).", "HSE06 single point (161 atoms): 23 s on one H200.", "ωB97M-V single point (161 atoms): 19 s on one H200."]}